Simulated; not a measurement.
{"formula": "Ca8Pd2Pt", "space_group": "Cm", "property": "relaxed structure and formation energy", "method": {"name": "r²SCAN", "program": "our DFT code", "known_error": "On alloys and other crystals with few anions or none in our tests, it missed measured formation enthalpies by 0.05 eV per atom and volumes by 1.5% on average. Its competing phases and elements may have used any of our builds. Put on one zero, their energies agreed within 0.13 meV per atom in nine of ten, but about one magnetic run in fifty ended in another state."}, "notes": ["A learned potential took the relaxation's first steps, and DFT finished it. No distortion of lower symmetry was looked for, except any that an order of spins or orbitals brings, so the crystal may be unstable against one.", "The values with spin–orbit coupling rest on a further run, with no atom moved. All the others leave it out. In our tests on six compounds, our DFT code and VASP differed by 0.01 eV per atom on average in the coupling's effect on the formation energy.", "The hull is built from a list of measured and predicted phases of these elements, in the same method. Most of those were relaxed by a learned potential and then loosely by DFT, which in a few left the potential's cell as it was.", "In our tests the cohesive energies of 22 transition metals missed by 0.4 eV per atom on average, and a compound carries its elements' errors in proportion.", "The states at the Fermi level are averaged over about 0.1 eV.", "A label such as Ca1 counts that element's sites, in the structure's order.", "The formation energy is relative to fcc Ca, fcc Pd (ferromagnetic in r²SCAN, unlike the real metal; the moments lower that metal by about 10 meV per Pd atom) and fcc Pt.", "Our list of phases has no other structure of this formula, so none was compared."], "structure": {"cell": {"a": 8.63, "b": 13.005, "c": 6.438, "beta": 110.31}, "sites": [["Ca", "2a", 0, 0, 0], ["Ca", "2a", 0.2961, 0, 0.6215], ["Ca", "4b", 0.1372, 0.2972, 0.7887], ["Ca", "4b", 0.355, 0.3695, 0.3882], ["Ca", "4b", 0.4365, 0.1341, 0.1823], ["Pd", "4b", 0.1603, 0.1853, 0.3305], ["Pt", "2a", 0.6411, 0, 0.0098]], "relaxed_in": "r²SCAN", "before_relaxation": {"source": "a calculated one from the Alexandria database", "space_group": "Cm", "cell": {"a": 8.706, "b": 13.072, "c": 6.357, "beta": 110.17}, "sites": [["Ca", "2a", 0, 0, 0], ["Ca", "2a", 0.2945, 0, 0.624], ["Ca", "4b", 0.138, 0.2937, 0.7963], ["Ca", "4b", 0.3537, 0.3701, 0.3923], ["Ca", "4b", 0.437, 0.1327, 0.1883], ["Pd", "4b", 0.1565, 0.1855, 0.3259], ["Pt", "2a", 0.6411, 0, 0.0074]]}}, "values": {"formation_energy_eV_per_atom": -0.466, "energy_above_hull_meV_per_atom": 76, "cohesive_energy_eV_per_atom": 3.24, "band_gap_eV": 0.0, "states_at_fermi_level_per_eV_per_atom": 0.46, "unenhanced_sommerfeld_coefficient_mJ_per_K2_per_mol_of_atoms": 1.09, "density_g_per_cm3": 3.57, "volume_Å3_per_atom": 30.8, "magnetic_order": "none", "formation_energy_with_spin_orbit_eV_per_atom": -0.456, "band_gap_with_spin_orbit_eV": 0.0, "states_at_fermi_level_with_spin_orbit_per_eV_per_atom": 0.47, "dimensions_of_bonding": 3, "is_polar": true, "nearest_neighbours_Å": {"Ca–Pd": 2.87, "Ca–Pt": 2.96}, "neighbours": {"Ca1": "1 Pt at 3.12 Å, 2 Pd at 3.19 Å and 10 Ca at 3.59 to 4.10 Å", "Ca2": "2 Pd at 3.03 Å, 1 Pt at 3.15 Å and 9 Ca at 3.81 to 3.96 Å", "Ca3": "1 Pt at 2.99 Å, 2 Pd at 3.36 and 3.72 Å and 8 Ca at 3.59 to 3.96 Å", "Ca4": "2 Pd at 2.87 and 2.88 Å, 1 Pt at 3.02 Å and 7 Ca at 3.39 to 3.80 Å", "Ca5": "2 Pd at 2.93 and 2.98 Å, 1 Pt at 2.96 Å and 9 Ca at 3.39 to 3.94 Å", "Pd": "8 Ca at 2.87 to 3.72 Å", "Pt": "8 Ca at 2.96 to 3.15 Å"}, "lowest_mixture_of_other_formulas": [{"formula": "Ca5Pd2", "space_group": "C2/c", "share_of_atoms": 0.636, "formation_energy_eV_per_atom": -0.484, "structure_is_from": "the Materials Project"}, {"formula": "Ca5Pt2", "space_group": "C2/c", "share_of_atoms": 0.255, "formation_energy_eV_per_atom": -0.738, "structure_is_from": "the Materials Project"}, {"formula": "Ca5Pt", "space_group": "Pnma", "share_of_atoms": 0.109, "formation_energy_eV_per_atom": -0.432, "structure_is_by_analogy": true}], "energy_above_that_mixture_meV_per_atom": 76}, "notes_on_the_results": {"notes": ["No moments survive from a start with parallel spins."]}, "run_times": {"relaxation_and_ground_state": ["The learned potential PET-MAD, first guess at the structure, which DFT may not use (11 atoms): 11 s on 4 vCPUs (AMD EPYC).", "Our DFT code, r²SCAN single point, 2 runs (11 atoms): 22 s (96 k-points, light settings) and 52 s (30 k-points, spin-polarised) on 4 vCPUs (AMD EPYC).", "Our DFT code, r²SCAN single point, 2 runs (11 atoms): 17 s (96 k-points, spin-polarised, light settings) and 21 s (270 k-points) on 16 vCPUs (AMD EPYC).", "Our DFT code, r²SCAN relaxation (11 atoms, 120 k-points, 5 steps): 27 s on 16 vCPUs (AMD EPYC).", "Our DFT code, r²SCAN single point with band energies (11 atoms, 150 k-points, bands at 205 k-points): 29 s on 16 vCPUs (AMD EPYC).", "Our DFT code, r²SCAN single point with density of states (11 atoms, 75 k-points, 600-point k-mesh for the density of states): 35 s on 16 vCPUs (AMD EPYC).", "Our DFT code, r²SCAN+SOC single point with density of states (11 atoms, 75 k-points, 600-point k-mesh for the density of states): 93 s on 16 vCPUs (AMD EPYC).", "Together these used 65 vCPU-minutes."]}}